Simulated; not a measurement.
{"formula": "BaPaPN4", "space_group": "P2_1/m", "property": "Bader charges", "method": {"name": "r²SCAN, with Bader's analysis of the density", "program": "our DFT code", "known_error": "In our tests on over 100 crystals, our DFT code's and VASP's mean charges of an element differed by 0.01 e in the median, and by about 0.3 e at most, in perchlorates, where our DFT code's match a calculation with all the electrons."}, "notes": ["Sites are numbered by element in the order of the structure's list, and are given only where an element's atoms differ by 0.05 e or more.", "A Bader charge is not an oxidation state: in a salt it's usually smaller, and in an alloy it also counts how the atoms share the space.", "Our own script averages the atoms' charges, and gives any maximum of the density on a bond between two like atoms of a non-metal or metalloid to those atoms.", "The values leave out spin–orbit coupling.", "The remaining notes are on the crystal's structure and ground state.", "Few compounds of Pa have been made, so a missing competing phase is likelier than usual.", "The gap in r²SCAN is typically 20 to 30% too narrow, by our tests."], "structure": {"cell": {"a": 5.521, "b": 5.573, "c": 7.407, "beta": 107.38}, "sites": [["Ba", "2e", 0.2119, 0.25, 0.4257], ["Pa", "2e", 0.266, 0.25, 0.9518], ["P", "2e", 0.7285, 0.25, 0.8306], ["N", "2e", 0.9119, 0.25, 0.6922], ["N", "2e", 0.9228, 0.25, 0.0506], ["N", "4f", 0.4621, 0.5179, 0.1928]], "relaxed_in": "r²SCAN", "starting_structure": "a calculated one from the Alexandria database"}, "values": {"mean_charges_e": {"Ba": 1.54, "Pa": 2.65, "P": 3.48, "N": -1.92}, "charges_of_unlike_sites_e": {"N1": -1.97, "N2": -1.87, "N3": -1.92}, "mean_basin_volumes_Å3": {"Ba": 25.4, "Pa": 16.3, "P": 3.5, "N": 15.9}}, "ground_state": {"method": "r²SCAN", "program": "our DFT code", "energy_above_hull_meV_per_atom": 70, "magnetic_order": "none"}, "run_times": {"this_property": ["Our DFT code, r²SCAN single point with Bader charges (14 atoms, 180 k-points): 41 s on 4 vCPUs (AMD EPYC)."]}}